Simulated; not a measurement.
{"formula": "Ag2ZnGeTe4", "space_group": "I-4", "property": "surface energy and band edges", "of": {"face": "(1 1 2)", "terminations": ["half a plane of Te, with 2 Te at 0.13 Å and Ag2ZnGe at 0.96 Å beneath it as cut", "half a plane of Te, with Ag2ZnGe at 2.61 Å beneath it as cut"]}, "method": {"name": "r²SCAN+rVV10 on a slab, with HSE06 for the band edges that are marked so", "program": "dft", "known_error": "In our tests on ten faces, ionisation energies were on average 0.4 eV off in HSE06 and 0.8 in r²SCAN, and up to 1.1 and 1.7 too low (MgO), and seven faces' affinities 0.3 and 0.4 eV off on average, and up to 0.9 and 1.2; the surface energy is untested."}, "notes": ["The cut leaves half of one plane on each side, and a face that ends in a whole plane can have very different values.", "The cut breaks 6.0 Ag–Te (2.75 to 2.78 Å) and 3.0 Zn–Te (2.63 Å) bonds per nm², for the two new faces together.", "The slab's two sides differ, so its energy and stress are their means, and any pair of numbers is in the order of the terminations.", "The slab is bare and stoichiometric. A learned potential (PET-OMat) chose its cut and starting positions, from which r²SCAN+rVV10 relaxed it, with its middle held. A reconstruction may have been missed.", "The remaining notes are on the crystal's structure and ground state.", "The ground state's two gaps alone don't show whether spin–orbit coupling has inverted the bands.", "r²SCAN+rVV10 puts Cu's and Ag's filled d levels too high, so such a compound's gap is typically 0.6 to 1.1 eV too narrow, and can close.", "With spin–orbit coupling a gap in r²SCAN+rVV10 is usually too narrow, unless the bands are inverted, so it needn't be nearer the real one than the gap without."], "caution": "Some of these results are doubtful; see the notes after them.", "structure": {"cell": {"a": 6.319, "c": 12.005}, "sites": [["Ag", "2a", 0, 0, 0], ["Ag", "2c", 0, 0.5, 0.25], ["Zn", "2b", 0, 0, 0.5], ["Ge", "2d", 0, 0.5, 0.75], ["Te", "8g", 0.2305, 0.2534, 0.6242]], "relaxed_in": "r²SCAN+rVV10", "starting_structure": "a calculated one, made by putting other elements into a structure from the Materials Project or the Crystallography Open Database and relaxing it with the learned potential PET-OMat", "slab": {"atoms": 40, "thickness_A": 17.9, "surface_cell": {"a": 7.48, "b": 8.94, "gamma": 90.0}}}, "values": {"mean_surface_energy_J_per_m2": 0.53, "ionisation_energy_eV": [5.28, 5.82], "electron_affinity_eV": [4.86, 5.4], "ionisation_energy_hse06_eV": [5.58, 6.11], "electron_affinity_hse06_eV": [4.68, 5.21], "mean_tensile_surface_stress_averaged_over_directions_N_per_m": -0.1, "outer_atoms_move_out_from_slab_middle_A": [{"Te": 0.34}, {"Te": 0.16}]}, "ground_state": {"method": "r²SCAN+rVV10", "program": "dft", "energy_above_hull_meV_per_atom": 0, "magnetic_order": "none"}, "notes_on_the_results": {"notes": ["The values leave out spin–orbit coupling, which takes the crystal's gap from 0.43 to 0.25 eV, and can move both band edges. If it inverts the bands, the real face may have states that cross the gap.", "Another cut of this face, which the learned potential puts about as low or lower, wasn't calculated to the end or failed a check."]}, "run_times": {"this_property": ["The learned potential PET-OMat, first guess at the structure, which DFT may not use (8 atoms): 9 s on 4 vCPUs (Intel Xeon).", "The learned potential PET-OMat, screening and relaxations of candidate slabs, 4 runs (at most 128 atoms): from 56 s (1 face) to 5.7 min (14 faces) on 16 vCPUs (AMD EPYC), summing to 10 min.", "r²SCAN+rVV10 single point, 33 runs: from 12 s (16 atoms, 96 k-points) to 4.7 min (64 atoms, 40 k-points, cell with vacuum) on 16 vCPUs (AMD EPYC), summing to 57 min.", "r²SCAN+rVV10 single point, 6 runs: from 18 s (8 atoms, 140 k-points) to 3.0 min (8 atoms, 1,064 k-points) on 4 vCPUs, summing to 9.7 min.", "r²SCAN+rVV10 single point (16 atoms, 539 k-points): 9 s on one H100 GPU.", "r²SCAN+rVV10 relaxation in a fixed cell, 9 runs (cell with vacuum): from 53 s (24 atoms, 9 k-points, 9 steps) to 4.0 min (80 atoms, 6 k-points, 8 steps) on 16 vCPUs (AMD EPYC), summing to 17 min.", "r²SCAN+rVV10 single point with band energies, 3 runs (cell with vacuum): from 2.3 min (40 atoms, 16 k-points, bands at 20 k-points) to 5.2 min (80 atoms, 12 k-points, bands at 14 k-points) on 16 vCPUs (AMD EPYC), summing to 10 min.", "r²SCAN+rVV10 single point with band energies (8 atoms, 75 k-points, bands at 1 k-point): 12 s on 4 vCPUs (AMD EPYC).", "HSE06 single point with band energies (8 atoms, 75 k-points, bands at 1 k-point): 32 s on 16 vCPUs (AMD EPYC).", "HSE06 single point, 3 runs: from 39 s (8 atoms, 75 k-points) to 17 min (24 atoms, 6 k-points, cell with vacuum) on 16 vCPUs (AMD EPYC), summing to 33 min.", "HSE06 single point (48 atoms, 4 k-points, cell with vacuum): 35 min on 32 vCPUs (AMD EPYC).", "Together these used 54 vCPU-hours and 9 s of an H100.", "These runs were for 9 cuts of its faces together."]}}